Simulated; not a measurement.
{"molecule": "BO(OH)", "what": "How hydroxooxoboron ionises, takes up an electron and breaks into ions, in the gas", "formula": "HBO2", "ligands": {"OH": "hydroxo"}, "about": "Each species is calculated as one molecule in vacuum, in its lowest form found. Molecules are chosen to fill series, and some have never been made.", "series": ["The ions of MO(OH), in the gas", "The ions of B(O)X, in the gas", "Ions by the loss of O from MO(OH), in the gas", "Ions by the loss of O from B(O)X, in the gas", "Ions by the loss of OH from MO(OH), in the gas", "Ions by the loss of X from B(O)X, in the gas"], "method": {"program": "PySCF 2.15.1, with density fitting. Our own code converges most of its orbitals, by direct minimisation, moves the atoms, and does some of its sums in a faster order.", "structures": "Relaxed in ωB97X-D3(BJ) and def2-TZVP (def2-SVP on C and H past 12 atoms), with core potentials beyond Kr, and with diffuse s and p functions for an anion. Differences of its forces gave the harmonic vibrations. Hirshfeld's charges and spins rest on spherical, spin-restricted Hartree–Fock atoms in their ground configurations, with fractional fillings.", "search": "A neutral's shapes, conformers and spins were searched with the learned potential OrbMol-v2, and then with DFT. Each ion was relaxed in its likely spins, first in def2-SVP, from the neutral's structure, from forms that the potential proposed and, with up to 8 atoms, from stretched and bent ones. It's the lowest form that any start reached, even if its bonds changed. Other isomers weren't searched for, and may lie lower.", "energies": "Differences of single points on those structures, with all electrons and scalar relativity (X2C), in x2c-TZVPPall with diffuse s, p and d functions (on H, x2c-TZVPall with a diffuse s). Each electronic state is the lowest found in ωB97X-D3(BJ), and the other methods start from it. Open shells are unrestricted, and so is a singlet where that was found to lower it. The main method is ωB97M-V, whose VV10 term is added after convergence, and B2GP-PLYP is a double hybrid. Each species has the spin that is lowest in ωB97M-V, unless all three other functionals put another lower. PBE0, and r²SCAN more so, tend to spread a hole or an extra electron too widely, which makes such ions too stable. An anion counts only if it holds its electron, in ωB97M-V and at its own structure, since the energy of one that doesn't depends on the basis.", "CCSD(T)": "On BHandHLYP's determinant of the same state, in x2c-QZVPPall with diffuse s to f functions (on H, x2c-TZVPPall with diffuse s and p). The empty orbitals are cut to the natural ones with fillings over about 10⁻⁴, and MP2 adds the rest. The valence is correlated, with the outer core of groups 1 to 12 and the filled d shell of groups 13 and 14. It isn't extrapolated to a complete basis.", "shared_terms": "Every method's value includes the same spin–orbit shift, from two-component X2C with Boettger's screening, in a split-valence basis, with 30% exact and 70% non-collinear Slater exchange, whose spin part is scaled where a transition metal's spin would otherwise change. In tests that scaling itself lowered a state by up to 0.14 eV (2% of an ionisation energy), and which states had it isn't recorded. The shift can also miss much of a degenerate level's lowering, which matters most in small radicals of heavy metals. Adiabatic values and thresholds are for 0 K, with the same unscaled zero-point energies. Vertical ones have none. An affinity is positive where the anion lies below the neutral.", "neutrals_whose_search_was_refined_in_PBE0-D3(BJ)_in_dft": ["B(OH)", "OH"]}, "checks_against_measurements": ["On 58 measured vertical ionisation energies of main-group molecules (all closed-shell, and mostly halides, hydrides and organics), ωB97M-V is off by a mean of 0.14 eV (1.3%), which passes the limit of 3% that was set beforehand, as do its trends. It had no case like this one, so this counts as unchecked.", "On 34 measured adiabatic ionisation energies of main-group molecules (mostly small hydrides, halides and alkyls, and none of Ga, In, Sn or Zn), ωB97M-V is off by a mean of 0.16 eV (1.6%), which passes the limit of 3% that was set beforehand, as do its trends. It had no case like this one, so this counts as unchecked.", "On 16 measured thresholds of dissociative ionisation (of halomethanes, three hydrides and three carbonyls), ωB97M-V is off by a mean of 0.25 eV (2.1%), which passes the limit of 3% that was set beforehand, as do its trends. It had no case like this one, so this counts as unchecked.", "Vertical affinities and the other thresholds have no check of their own."], "check_of_the_search": "120 of these molecules, of up to 25 atoms, were drawn at random and calculated again from other starts, with twice the search. Of 63 main-group ones, 59 kept their ionisation energies and adiabatic affinity within 0.05 eV (about 0.5% of an ionisation energy), and in 1 a value changed by over 0.2 eV or only one search found the ion. Of 57 with a transition metal, 54 kept their ionisation energies and adiabatic affinity within 0.05 eV (about 0.5% of an ionisation energy), and in none a value changed by over 0.2 eV or only one search found the ion.", "check_in_a_second_code": "Psi4 1.11 repeated ωB97M-V's single points for 56 small molecules drawn at random, from its own first guess and with no search for the electronic state. Of 99 adiabatic ionisation energies and affinities, 88 agree within 0.02 eV (about 0.2% of an ionisation energy, or 1% of an affinity), and 9 differ by over 0.1 eV. In 8 of those Psi4's total energies are the higher, as they would be if it stopped in a higher state. The median difference is 0.3 meV. ", "ionisation": {"vertical_ionisation_energy": {"eV": {"ωB97M-V": 12.32, "PBE0-D3(BJ)": 12.22, "r²SCAN-D4": 12.12, "B2GP-PLYP-D3(BJ)": 12.47, "CCSD(T)": 12.51}, "agreement": "They agree on its sign, and span 0.39 eV (3% of ωB97M-V's).", "of_which_eV": {"spin–orbit": 0.0}}, "adiabatic_ionisation_energy": {"eV": {"ωB97M-V": 11.84, "PBE0-D3(BJ)": 11.79, "r²SCAN-D4": 11.74, "B2GP-PLYP-D3(BJ)": 11.96, "CCSD(T)": 12.02}, "agreement": "They agree on its sign, and span 0.28 eV (2% of ωB97M-V's).", "of_which_eV": {"zero-point": -0.05, "spin–orbit": 0.0}}, "the_ion's_relaxation_from_the_neutral's_structure_in_ωB97M-V_eV": -0.42, "the_orbital_that_is_emptied_in_ωB97M-V": {"percent_on": {"O 2p": 91, "B 2p": 7}, "rms_radius_Å": 1.3, "without_that_electron_it_is_a": "doublet"}}, "attachment": {"notes": ["At the neutral's structure, BO(OH)⁻ isn't bound in these calculations, so no vertical affinity is given.", "No form of BO(OH)⁻ was found that holds its electron and lies less than 1 eV above BO(OH), in ωB97X-D3(BJ) and without zero-point energy.", "With its dipole of 3.9 D in ωB97M-V, the neutral may hold an electron very weakly at its own structure, farther out than these bases reach."]}, "breaking": {"a_threshold_is": "The least energy that an electron has to bring, for two parts at rest in their lowest forms. An ion can appear later than that, since no barrier or rate of breaking is calculated, and attachment happens only at the molecule's resonances, which aren't calculated either. A negative threshold means that the step gives out energy. To break a bond into neutrals or an ion pair, an electron usually has to excite the molecule first, which can take several eV more than the energy given. Only the breaks that are listed were calculated, and another, such as one within a ligand or the loss of H2 or HX, may need less.", "breaks": [{"parts": [{"species": "B(OH)", "name": "hydroxoboron", "spins": {"B(OH)": "singlet", "B(OH)⁺": "doublet"}, "in_ωB97M-V_eV": {"adiabatic ionisation energy": 9.73}, "notes": ["No form of B(OH)⁻ was found that holds its electron and lies less than 1 eV above B(OH), in ωB97X-D3(BJ) and without zero-point energy."]}, {"species": "O", "name": "oxygen atom", "spins": {"O": "triplet", "O⁺": "quartet", "O⁻": "doublet"}, "in_ωB97M-V_eV": {"adiabatic ionisation energy": 13.79, "adiabatic electron affinity": 1.47}}], "thresholds": [{"bond dissociation energy at 0 K": "BO(OH) → B(OH) + O", "eV": {"ωB97M-V": 7.63, "PBE0-D3(BJ)": 7.71, "r²SCAN-D4": 7.86, "B2GP-PLYP-D3(BJ)": 7.72, "CCSD(T)": 7.57}, "agreement": "They agree on its sign, and span 0.29 eV (4% of ωB97M-V's).", "of_which_eV": {"zero-point": -0.19, "spin–orbit": 0.0}}, {"dissociative ionisation": "e⁻ + BO(OH) → B(OH)⁺ + O + 2 e⁻", "eV": {"ωB97M-V": 17.36, "PBE0-D3(BJ)": 17.2, "r²SCAN-D4": 17.21, "B2GP-PLYP-D3(BJ)": 17.25, "CCSD(T)": 17.33}, "agreement": "They agree on its sign, and span 0.16 eV (1% of ωB97M-V's).", "of_which_eV": {"zero-point": -0.18, "spin–orbit": 0.0}, "dissociation_energy_of_BO(OH)⁺_into_these_in_ωB97M-V_eV": 5.52}, {"dissociative ionisation": "e⁻ + BO(OH) → B(OH) + O⁺ + 2 e⁻", "eV": {"ωB97M-V": 21.42, "PBE0-D3(BJ)": 21.54, "r²SCAN-D4": 21.55, "B2GP-PLYP-D3(BJ)": 21.37, "CCSD(T)": 21.08}, "agreement": "They agree on its sign, and span 0.47 eV (2% of ωB97M-V's).", "of_which_eV": {"zero-point": -0.19, "spin–orbit": 0.0}, "dissociation_energy_of_BO(OH)⁺_into_these_in_ωB97M-V_eV": 9.57}, {"dissociative attachment": "e⁻ + BO(OH) → B(OH) + O⁻", "eV": {"ωB97M-V": 6.16, "PBE0-D3(BJ)": 6.34, "r²SCAN-D4": 6.37, "B2GP-PLYP-D3(BJ)": 6.35, "CCSD(T)": 6.18}, "agreement": "They agree on its sign, and span 0.21 eV (3% of ωB97M-V's).", "of_which_eV": {"zero-point": -0.19, "spin–orbit": 0.0}}, {"ion pair": "e⁻ + BO(OH) → B(OH)⁺ + O⁻ + e⁻", "eV": {"ωB97M-V": 15.89, "PBE0-D3(BJ)": 15.83, "r²SCAN-D4": 15.72, "B2GP-PLYP-D3(BJ)": 15.88, "CCSD(T)": 15.94}, "agreement": "They agree on its sign, and span 0.22 eV (1% of ωB97M-V's).", "of_which_eV": {"zero-point": -0.18, "spin–orbit": 0.0}}]}, {"parts": [{"species": "BO", "name": "boron monoxide", "spins": {"BO": "doublet", "BO⁺": "singlet", "BO⁻": "singlet"}, "in_ωB97M-V_eV": {"adiabatic ionisation energy": 12.97, "adiabatic electron affinity": 2.66}}, {"species": "OH", "name": "hydroxyl radical", "spins": {"OH": "doublet", "OH⁺": "triplet", "OH⁻": "singlet"}, "in_ωB97M-V_eV": {"adiabatic ionisation energy": 12.98, "adiabatic electron affinity": 1.7}}], "thresholds": [{"bond dissociation energy at 0 K": "BO(OH) → BO + OH", "eV": {"ωB97M-V": 6.21, "PBE0-D3(BJ)": 6.05, "r²SCAN-D4": 5.92, "B2GP-PLYP-D3(BJ)": 6.09, "CCSD(T)": 6.06}, "agreement": "They agree on its sign, and span 0.29 eV (5% of ωB97M-V's).", "of_which_eV": {"zero-point": -0.2, "spin–orbit": 0.0}}, {"dissociative ionisation": "e⁻ + BO(OH) → BO⁺ + OH + 2 e⁻", "eV": {"ωB97M-V": 19.18, "PBE0-D3(BJ)": 19.28, "r²SCAN-D4": 19.2, "B2GP-PLYP-D3(BJ)": 19.14, "CCSD(T)": 19.08}, "agreement": "They agree on its sign, and span 0.20 eV (1% of ωB97M-V's).", "of_which_eV": {"zero-point": -0.2, "spin–orbit": 0.0}, "dissociation_energy_of_BO(OH)⁺_into_these_in_ωB97M-V_eV": 7.34}, {"dissociative ionisation": "e⁻ + BO(OH) → BO + OH⁺ + 2 e⁻", "eV": {"ωB97M-V": 19.19, "PBE0-D3(BJ)": 19.01, "r²SCAN-D4": 18.91, "B2GP-PLYP-D3(BJ)": 19.02, "CCSD(T)": 18.98}, "agreement": "They agree on its sign, and span 0.28 eV (1% of ωB97M-V's).", "of_which_eV": {"zero-point": -0.24, "spin–orbit": 0.0}, "dissociation_energy_of_BO(OH)⁺_into_these_in_ωB97M-V_eV": 7.35}, {"dissociative attachment": "e⁻ + BO(OH) → BO⁻ + OH", "eV": {"ωB97M-V": 3.55, "PBE0-D3(BJ)": 3.64, "r²SCAN-D4": 3.61, "B2GP-PLYP-D3(BJ)": 3.64, "CCSD(T)": 3.53}, "agreement": "They agree on its sign, and span 0.11 eV (3% of ωB97M-V's).", "of_which_eV": {"zero-point": -0.21, "spin–orbit": 0.0}}, {"dissociative attachment": "e⁻ + BO(OH) → BO + OH⁻", "eV": {"ωB97M-V": 4.51, "PBE0-D3(BJ)": 4.47, "r²SCAN-D4": 4.3, "B2GP-PLYP-D3(BJ)": 4.35, "CCSD(T)": 4.28}, "agreement": "They agree on its sign, and span 0.23 eV (5% of ωB97M-V's).", "of_which_eV": {"zero-point": -0.2, "spin–orbit": 0.0}}, {"ion pair": "e⁻ + BO(OH) → BO⁻ + OH⁺ + e⁻", "eV": {"ωB97M-V": 16.53, "PBE0-D3(BJ)": 16.6, "r²SCAN-D4": 16.6, "B2GP-PLYP-D3(BJ)": 16.57, "CCSD(T)": 16.45}, "agreement": "They agree on its sign, and span 0.15 eV (1% of ωB97M-V's).", "of_which_eV": {"zero-point": -0.26, "spin–orbit": 0.0}}]}], "notes": ["In ωB97M-V the lowest dissociative ionisation here is e⁻ + BO(OH) → B(OH)⁺ + O + 2 e⁻, at 17.36 eV. It's the lowest in the other methods too.", "In ωB97M-V the lowest dissociative attachment here is e⁻ + BO(OH) → BO⁻ + OH, at 3.55 eV. It's the lowest in the other methods too."]}, "structures": [{"species": "BO(OH)", "spin": "singlet", "starts_relaxed": {"by the learned potential": 24, "by DFT": 3}, "in_ωB97X-D3(BJ)": {"parts": [{"part": "B", "count": 1, "Hirshfeld_charge_e": 0.4}, {"part": "O", "count": 1, "distances_Å": {"B–O": 1.213}, "Hirshfeld_charge_e": -0.4}, {"part": "OH", "count": 1, "distances_Å": {"B–O": 1.328}, "Hirshfeld_charge_e": -0.01}], "angles_degrees": {"O–B–O": [178]}, "zero_point_energy_eV": 0.556, "harmonic_wavenumbers_cm⁻¹": "464 523 942 1034 2106 3902", "atoms_Å": "B 0.000 0.000 0.000; O 0.729 -0.955 0.159; O -0.786 1.063 -0.128; H -1.285 1.138 -0.946"}}, {"species": "BO(OH)⁺", "spin": "doublet", "⟨S²⟩_in_ωB97M-V": 0.75, "starts_relaxed": {"by the learned potential": 18, "by DFT": 5}, "in_ωB97X-D3(BJ)": {"parts": [{"part": "B", "count": 1, "Hirshfeld_charge_e": 0.7, "Hirshfeld_spin": 0.06}, {"part": "O", "count": 1, "distances_Å": {"B–O": 1.314}, "Hirshfeld_charge_e": 0.07, "Hirshfeld_spin": 0.86}, {"part": "OH", "count": 1, "distances_Å": {"B–O": 1.25}, "Hirshfeld_charge_e": 0.23, "Hirshfeld_spin": 0.08}], "angles_degrees": {"O–B–O": [175]}, "zero_point_energy_eV": 0.502, "harmonic_wavenumbers_cm⁻¹": "392 408 591 1012 1955 3734", "atoms_Å": "B 0.000 0.000 0.000; O 0.849 -0.951 0.319; O -0.754 0.966 -0.243; H -1.550 1.113 -0.784"}}], "run_times": ["search over shapes, conformers and spins, with the learned potential OrbMol-v2, 2 runs (2 to 4 atoms): 10 to 14 s each on 4 vCPUs (AMD EPYC).", "ωB97X-D3(BJ) relaxations of a neutral species, with its vibrations, and its single points in four functionals and with spin–orbit coupling, and its ions at that structure, its Hartree–Fock orbitals and its dipole in small fields, in PySCF, 5 runs (1 to 4 atoms): 21 to 44 s each on 4 vCPUs (AMD EPYC).", "CCSD(T) in a quadruple-zeta basis, in PySCF, 13 runs (1 to 4 atoms): 5 to 44 s each on 4 vCPUs (AMD EPYC).", "search over the ions' shapes, conformers and spins, with the learned potential OrbMol-v2, 2 runs (3 to 4 atoms): 18 to 20 s each on 4 vCPUs (AMD EPYC).", "ωB97X-D3(BJ) relaxations of a cation, with its vibrations, and its single points in four functionals and with spin–orbit coupling, in PySCF, 5 runs (1 to 4 atoms): 7 to 82 s each on 4 vCPUs (AMD EPYC).", "ωB97X-D3(BJ) relaxations of an anion, in PySCF, 2 runs (3 to 4 atoms): 28 to 138 s each on 4 vCPUs (AMD EPYC).", "ωB97X-D3(BJ) relaxations of an anion, with its vibrations, and its single points in four functionals and with spin–orbit coupling, in PySCF, 3 runs (1 to 2 atoms): 10 to 33 s each on 4 vCPUs (AMD EPYC)."]}